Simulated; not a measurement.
{"formula": "CaMnSb3", "space_group": "Pbcm", "property": "relaxed structure and formation energy", "method": {"name": "r²SCAN", "program": "dft", "known_error": "On magnetic metals in our tests, it missed measured formation enthalpies by 0.08 eV per atom and volumes by 2% on average. Its competing phases and elements may have used any of our builds. Put on one zero, their energies agreed within 0.13 meV per atom in nine of ten, but about one magnetic run in fifty ended in another state."}, "notes": ["A learned potential took the relaxation's first steps, and DFT finished it. No distortion of lower symmetry was looked for, except any that an order of spins or orbitals brings, so the crystal may be unstable against one.", "The values with spin–orbit coupling rest on a further run, with no atom moved and the spins started along c. All the others leave it out.", "The hull is built from a list of measured and predicted phases of these elements, in the same method. Most of those were relaxed by a learned potential and then loosely by DFT, which in a few left the potential's cell as it was.", "In our tests the cohesive energies of 22 transition metals missed by 0.4 eV per atom on average, and a compound carries its elements' errors in proportion.", "The states at the Fermi level are averaged over about 0.1 eV.", "A label such as Sb1 counts that element's sites, in the structure's order.", "Our list of phases has no other structure of this formula, so none was compared.", "r²SCAN can give a metal moments that are too large, or that the real one lacks, and can choose the wrong order."], "caution": "Some of these results are doubtful; see the notes after them.", "values": {"formation_energy_eV_per_atom": -0.496, "energy_above_hull_meV_per_atom": 61, "cohesive_energy_eV_per_atom": 3.09, "band_gap_eV": 0.0, "states_at_fermi_level_per_eV_per_atom": 0.23, "unenhanced_sommerfeld_coefficient_mJ_per_K2_per_mol_of_atoms": 0.53, "density_g_per_cm3": 5.93, "volume_Å3_per_atom": 25.79, "magnetic_order": "antiferromagnetic", "kind_of_order_is_decided_in_this_method": true, "net_moment_μB_per_formula_unit": 0.0, "formation_energy_with_spin_orbit_eV_per_atom": -0.496, "band_gap_with_spin_orbit_eV": 0.0, "states_at_fermi_level_with_spin_orbit_per_eV_per_atom": 0.24, "dimensions_of_bonding": 3, "is_polar": false, "nearest_neighbours_Å": {"Mn–Sb": 2.76, "Sb–Sb": 2.96, "Ca–Sb": 3.23}, "neighbours": {"Ca": "9 Sb at 3.23 to 3.42 Å and 2 Mn at 3.69 Å", "Mn": "6 Sb (2 at 2.76, 2 at 2.77 and 2 at 2.85 Å), 2 Mn at 3.14 Å and 2 Ca at 3.69 Å", "Sb1": "4 Sb (2 at 3.06 and 2 at 3.14 Å) and 4 Ca (2 at 3.30 and 2 at 3.35 Å)", "Sb2": "2 Mn at 2.77 Å, 1 Sb at 2.96 Å and 4 Ca (1 at 3.23, 2 at 3.41 and 1 at 3.42 Å)", "Sb3": "4 Mn (2 at 2.76 and 2 at 2.85 Å), 1 Sb at 2.96 Å and 1 Ca at 3.42 Å"}, "lowest_mixture_of_other_formulas": [{"formula": "CaMnSb2", "space_group": "P4/nmm", "share_of_atoms": 0.8, "formation_energy_eV_per_atom": -0.696, "structure_is_from": "the Materials Project"}, {"formula": "Sb", "share_of_atoms": 0.2}], "energy_above_that_mixture_meV_per_atom": 61}, "structure": {"cell": {"a": 13.436, "b": 6.108, "c": 6.285}, "sites": [["Ca", "4d", 0.1858, 0.0062, 0.25], ["Mn", "4c", 0.5946, 0.25, 0], ["Sb", "4c", 0.9957, 0.25, 0], ["Sb", "4d", 0.2841, 0.4892, 0.25], ["Sb", "4d", 0.4338, 0.1333, 0.25]], "relaxed_in": "r²SCAN", "before_relaxation": {"source": "a calculated one from the Alexandria database", "space_group": "Pbcm", "cell": {"a": 13.364, "b": 6.254, "c": 5.973}, "sites": [["Ca", "4d", 0.1903, 0.0028, 0.25], ["Mn", "4c", 0.5929, 0.25, 0], ["Sb", "4c", 0.9984, 0.25, 0], ["Sb", "4d", 0.2886, 0.4976, 0.25], ["Sb", "4d", 0.436, 0.1056, 0.25]]}}, "notes_on_the_results": {"notes": ["The formation energy is relative to fcc Ca, antiferromagnetic δ-Mn (lower in r²SCAN than its usual form) and rhombohedral Sb.", "The relaxed crystal is itself among the listed phases, one from Alexandria.", "Against the structure on which the magnetic orders were first compared, the lowest one's relaxation strains the crystal by up to 1.7% and shifts atoms by up to 0.05 Å.", "It has no gap, as the valence and conduction bands overlap, by at least 0.28 eV.", "With spin–orbit coupling it has no gap, as the valence and conduction bands overlap by at least 0.29 eV. Without it there is none, as they overlap by at least 0.28 eV. The two overlaps come from different k-points, so a change in them needn't all be the coupling's."]}, "run_times": {"relaxation_and_ground_state": ["The learned potential PET-OMat, first guess at the structure, which DFT may not use (20 atoms): 7 s on 4 vCPUs (AMD EPYC).", "r²SCAN single point, 14 runs (spin-polarised): from 33 s (20 atoms, 18 k-points) to 4.2 min (20 atoms, 150 k-points, light settings) on 4 vCPUs, summing to 25 min.", "r²SCAN single point (40 atoms, 75 k-points, spin-polarised, light settings): 5 s on one H100 GPU.", "r²SCAN single point, 8 runs (spin-polarised): from 21 s (20 atoms, 120 k-points, light settings) to 89 s (20 atoms, 180 k-points) on 16 vCPUs (AMD EPYC), summing to 6.0 min.", "r²SCAN relaxation, 2 runs (20 atoms, spin-polarised): 3.2 min (80 k-points, 9 steps) and 3.7 min (72 k-points, 7 steps) on 4 vCPUs (Intel Xeon 6975P-C).", "r²SCAN relaxation (20 atoms, 180 k-points, spin-polarised, 5 steps): 5 s on one H100 GPU.", "r²SCAN relaxation, 2 runs (spin-polarised): 98 s (40 atoms, 40 k-points, 8 steps) and 1.9 min (20 atoms, 180 k-points, 6 steps) on 16 vCPUs.", "r²SCAN single point with band energies, 3 runs (20 atoms, 180 k-points, spin-polarised): from 47 s (bands at 10 k-points) to 3.5 min (bands at 120 k-points) on 16 vCPUs (AMD EPYC), summing to 5.2 min.", "r²SCAN single point with density of states (20 atoms, 75 k-points, 600-point k-mesh for the density of states, spin-polarised): 7 s on one H100 GPU.", "r²SCAN+SOC single point with density of states (20 atoms, 75 k-points, 600-point k-mesh for the density of states): 33 min on 16 vCPUs (AMD EPYC).", "r²SCAN+SOC single point with band energies (20 atoms, 75 k-points, bands at 14 k-points): 10 min on 16 vCPUs (AMD EPYC).", "Together these used 18 vCPU-hours and 17 s of an H100."]}}